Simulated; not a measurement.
{"formula": "Hf4BN3", "space_group": "Pm-3m", "property": "relaxed structure and formation energy", "method": {"name": "r²SCAN", "program": "dft", "known_error": "On compounds other than oxides and halides in our tests, it missed measured formation enthalpies by 0.06 eV per atom and volumes by 1.6% on average. Its competing phases and elements may have used any of our builds. Put on one zero, their energies agreed within 0.13 meV per atom in nine of ten, but about one magnetic run in fifty ended in another state."}, "notes": ["A learned potential took the relaxation's first steps, and DFT finished it. No distortion of lower symmetry was looked for, except any that an order of spins or orbitals brings, so the crystal may be unstable against one.", "The values with spin–orbit coupling rest on a further run, with no atom moved. All the others leave it out.", "The hull is built from a list of measured and predicted phases of these elements, in the same method. Most of those were relaxed by a learned potential and then loosely by DFT, which in a few left the potential's cell as it was.", "In our tests the cohesive energies of 22 transition metals missed by 0.4 eV per atom on average, and a compound carries its elements' errors in proportion.", "The states at the Fermi level are averaged over about 0.1 eV.", "A label such as Hf1 counts that element's sites, in the structure's order.", "The formation energy is relative to hcp Hf, α-rhombohedral B and N₂ molecules.", "Our list of phases has no other structure of this formula, so none was compared."], "values": {"formation_energy_eV_per_atom": -1.666, "energy_above_hull_meV_per_atom": 0, "cohesive_energy_eV_per_atom": 7.42, "band_gap_eV": 0.0, "states_at_fermi_level_per_eV_per_atom": 0.26, "unenhanced_sommerfeld_coefficient_mJ_per_K2_per_mol_of_atoms": 0.6, "density_g_per_cm3": 13.15, "volume_Å3_per_atom": 12.1, "magnetic_order": "none", "formation_energy_with_spin_orbit_eV_per_atom": -1.662, "band_gap_with_spin_orbit_eV": 0.0, "states_at_fermi_level_with_spin_orbit_per_eV_per_atom": 0.26, "dimensions_of_bonding": 3, "is_polar": false, "nearest_neighbours_Å": {"Hf–B": 2.3, "Hf–N": 2.3}, "neighbours": {"Hf1": "6 N at 2.30 Å and 12 Hf at 3.25 Å [HfN₆ octahedron]", "Hf2": "2 B at 2.30 Å, 4 N at 2.30 Å and 12 Hf at 3.25 Å [HfB₂N₄ octahedron]", "B": "6 Hf at 2.30 Å", "N": "6 Hf at 2.30 Å"}, "lowest_mixture_of_other_formulas": [{"formula": "Hf5BN4", "space_group": "I4/m", "share_of_atoms": 0.833, "formation_energy_eV_per_atom": -1.717, "structure_is_from": "Alexandria"}, {"formula": "Hf3N2", "space_group": "R-3m", "share_of_atoms": 0.104, "formation_energy_eV_per_atom": -1.608, "structure_is_from": "the Materials Project"}, {"formula": "HfB2", "space_group": "P6/mmm", "share_of_atoms": 0.062, "formation_energy_eV_per_atom": -1.07, "structure_is_from": "the Materials Project"}], "energy_above_that_mixture_meV_per_atom": 0}, "structure": {"cell": {"a": 4.592}, "sites": [["Hf", "1a", 0, 0, 0], ["Hf", "3c", 0, 0.5, 0.5], ["B", "1b", 0.5, 0.5, 0.5], ["N", "3d", 0.5, 0, 0]], "relaxed_in": "r²SCAN", "before_relaxation": {"source": "a calculated one, made by putting other elements into a structure from the Materials Project or the Crystallography Open Database and relaxing it with the learned potential PET-OMat", "space_group": "Pm-3m", "cell": {"a": 4.604}, "sites": [["Hf", "1a", 0, 0, 0], ["Hf", "3c", 0, 0.5, 0.5], ["B", "1b", 0.5, 0.5, 0.5], ["N", "3d", 0.5, 0, 0]]}}, "notes_on_the_results": {"notes": ["Through its 6 N, Hf1 shares edges with 12 Hf, and corners with 6 Hf (Hf–N–Hf 180°). Through its 4 N, Hf2 shares edges with 4 Hf, and corners with 12 Hf (Hf–N–Hf 90 to 180°). That count leaves out B.", "The relaxed crystal is itself among the listed phases, one from Alexandria.", "No lower state came from starting with parallel spins."]}, "run_times": {"relaxation_and_ground_state": ["The learned potential PET-MAD, first guess at the structure, which DFT may not use (8 atoms): 10 s on 4 vCPUs (AMD EPYC).", "r²SCAN single point, 5 runs (8 atoms): from 5 s (500 k-points, light settings) to 9 s (500 k-points, spin-polarised, light settings) on 4 vCPUs (AMD EPYC), summing to 37 s.", "r²SCAN relaxation (8 atoms, 500 k-points, 5 steps): 8 s on 4 vCPUs (AMD EPYC).", "r²SCAN single point with band energies (8 atoms, 500 k-points, bands at 91 k-points): 11 s on 4 vCPUs (AMD EPYC).", "r²SCAN single point with density of states (8 atoms, 256 k-points, 2,048-point k-mesh for the density of states): 9 s on 4 vCPUs (AMD EPYC).", "r²SCAN+SOC single point with density of states (8 atoms, 256 k-points, 2,048-point k-mesh for the density of states): 10 s on 16 vCPUs (AMD EPYC).", "Together these used 7.7 vCPU-minutes."]}}